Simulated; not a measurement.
{"formula": "Co0.75Sc0.25Pt3", "space_group": "Pm-3m", "property": "random alloy", "of": {"alloy": "Co1-xScxPt3", "x": 0.25}, "method": {"name": "r²SCAN on a special quasirandom cell of 64 atoms, at 0 K and without the entropy of mixing", "program": "The DFT code, and icet 4.0 for the arrangement", "known_error": "We have no test on such alloys, and in our tests on eight alloys of two metals, the mixing energy missed the measured or fitted one by 17 meV per atom on average, and by 48 in Cu–Au."}, "notes": ["In our tests on metals, r²SCAN made strong magnets' moments 14% too large on average, and gave moments to many that have no magnetic order, which can also shift a mixing energy.", "Spin–orbit coupling is left out, though it is strong on Pt, and can change or remove the moments, and with them the order and any gap.", "The cell holds only 4 Sc atoms, so it is a rough stand-in for a random alloy.", "The distances are means over each shared site's 12 nearest atoms.", "r²SCAN puts the magnetic metals Cr, Fe and Co too low in energy beside many of their compounds, so one that has been made can seem unstable, most of all where that element is among its competing phases. In our tests, the formation energies of CoSb, Co₂P, Zr₂Co, HfCo₂, FeGe, FeSi and Cr₃Si lay about 0.1 to 0.2 eV per atom above measured ones, but those of Pt's alloys with Cr or Fe (CrPt₃, FePt, FePt₃ and Fe₃Pt) lay about as far below."], "structure": {"cell": {"a": 3.9}, "sites": [[{"Co": 0.75, "Sc": 0.25}, "1a", 0, 0, 0], ["Pt", "3c", 0, 0.5, 0.5]], "relaxed_in": "r²SCAN", "starting_structure": "one between the relaxed CoPt3 and ScPt3, both begun in the structure of CoPt3, which is a measured one from the Crystallography Open Database"}, "values": {"mixing_energy_meV_per_atom": 16.7, "interaction_parameter_eV_per_shared_site": 0.356, "formation_energy_eV_per_atom": -0.364, "net_spin_moment_μB_per_atom": 0.57, "mean_sizes_of_spin_moments_in_atomic_spheres_μB": {"Co": 2.3, "Pt": 0.23}, "density_g_per_cm3": 17.93, "volume_Å3_per_atom": 14.83, "volume_above_vegards_law_percent": 0.2, "mean_nearest_neighbour_distances_Å": {"Co–Pt": 2.75, "Sc–Pt": 2.79}}, "ground_state": {"method": "r²SCAN", "program": "dft", "energy_above_hull_meV_per_atom": 17}, "notes_on_the_results": {"notes": ["The mixing energy takes the end members on their usual meshes, and would be 17.8 meV per atom with them on the cell's own k-points. In our tests on small cells of metals, the k-points left errors of up to 4 meV per atom in the mixing energy.", "The cell's spins were started in the ferromagnetic order that was found for CoPt3. No other start was tried, so a lower state may exist, and a real alloy's spins may be disordered. The mixing energy is taken from each end member's own lowest state, which for ScPt3 has no moments.", "The structure is the supercell's average, in CoPt3's symmetry, and the atoms lie up to 0.05 Å from its sites. A learned potential took the relaxation's first steps, and DFT finished it.", "The formation energy is relative to ferromagnetic fcc Co (lower in r²SCAN than its usual form), hcp Sc (ferromagnetic in r²SCAN, unlike the real metal; the moments lower that metal by about 40 meV per Sc atom) and fcc Pt."]}, "run_times": {"this_property": ["r²SCAN single point, 9 runs: from 4 s (4 atoms, 686 k-points, light settings) to 38 s (8 atoms, 810 k-points, spin-polarised) on 4 vCPUs, summing to 1.8 min.", "r²SCAN single point (16 atoms, 256 k-points, spin-polarised, light settings): 11 s on 16 vCPUs (AMD EPYC).", "r²SCAN relaxation (4 atoms, 686 k-points, spin-polarised, 4 steps): 11 s on 4 vCPUs (Intel Xeon).", "r²SCAN relaxation (4 atoms, 3,456 k-points, spin-polarised, 4 steps): 35 s on 16 vCPUs (AMD EPYC).", "r²SCAN single point (8 atoms, 810 k-points, spin-polarised): 58 s on 16 vCPUs (Intel Xeon).", "r²SCAN single point with band energies (4 atoms, 3,456 k-points, bands at 140 k-points, spin-polarised): 20 s on 4 vCPUs (Intel Xeon).", "r²SCAN single point with density of states (4 atoms, 2,916 k-points, spin-polarised): 11 s on 4 vCPUs (Intel Xeon).", "r²SCAN+SOC single point with density of states (4 atoms, 2,916 k-points): 83 s on 16 vCPUs (AMD EPYC).", "The learned potential PET-MAD, first guess at the structure, which DFT may not use (4 atoms): 9 s on 4 vCPUs (AMD EPYC).", "r²SCAN single point, 7 runs (4 atoms): from 4 s (686 k-points, light settings) to 13 s (2,000 k-points, spin-polarised) on 4 vCPUs (AMD EPYC), summing to 45 s.", "r²SCAN single point (64 atoms, 5×5×5 k-mesh, spin-polarised): 19 min on 16 vCPUs (AMD EPYC).", "r²SCAN relaxation, 3 runs (4 atoms, 5 steps): from 6 s (256 k-points) to 15 s (3,456 k-points) on 4 vCPUs (AMD EPYC), summing to 28 s.", "r²SCAN relaxation (64 atoms, 48 k-points, spin-polarised, 4 steps): 9.7 min on 16 vCPUs (AMD EPYC).", "r²SCAN single point with band energies (4 atoms, 686 k-points, bands at 140 k-points): 7 s on 4 vCPUs (AMD EPYC).", "The learned potential PET-OMat, relaxations of the shaken end members, with the choice of their supercell (64 atoms): 16 s on 4 vCPUs (AMD EPYC).", "icet and the learned potential PET-OMat, search for a special quasirandom structure, and its relaxation to start DFT from (64 atoms): 17 s on 4 vCPUs (AMD EPYC).", "Together these used 8.7 vCPU-hours.", "Of these, the runs added for a random alloy's supercell (methods run: r²SCAN, a learned potential) used 8.3 vCPU-hours.", "A calculation may also rest on runs that weren't added for it.", "Its runs, timed or not, include those on its pure end members."]}}